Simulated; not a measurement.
{"material": "amorphous Zr₀.₇Mg₀.₃O₁.₇ on GaN", "family": "amorphous insulators on GaN and silicon carbide", "design": {"channel": "GaN", "host": "Zr", "guest": "Mg", "share": 0.3, "nitrogen": 0}, "what": "one periodic stack of amorphous Zr₀.₇Mg₀.₃O₁.₇ and GaN(0001), with two interfaces", "formula": "Ga120Mg12Zr28H18N120O77", "method": "Quenched from the melt with the learned potential PET-MAD, and partly relaxed in r²SCAN with the channel's inner planes held. The barriers use this stack's line-up, HSE06 edges for the channel, and dielectric-dependent PBE0 edges for the vibrating glass. The channel is two mirrored halves, whose backs are capped with hydrogen and face each other across a gap.", "check_against_measurements": {"summary": "Barriers for holes were compared with 18 photoemission values from three groups, mostly of simple oxides on GaN. A change of insulator within one group's values was 0.63 eV off, against 1.03 eV for predicting no change, but among the metal oxides alone it was hardly better than predicting no change. Barriers for electrons failed the same check (1.6 eV off, no better than no change), and oxynitrides, the interface's own dipole and the other properties are unchecked.", "properties": {"barrier for holes": {"bar": "missed, with an error in a change of 0.63 eV, where 0.5 was allowed and predicting no change gives 1.03", "least_change_taken_as_resolved": "0.65 eV"}}, "failed": {"barrier for electrons": "an error in a change of 1.63 eV, against a bar of 0.50 and 1.60 for predicting no change"}}, "caveats": ["The hybrid's gaps of these glasses can miss those of real films by about 2 eV either way. Silica's is 9.9 eV against a measured 8.9 (Afanas'ev and Stesmans, 2000), and MgO's barriers on GaN are 2.3 eV for holes and 0.1 for electrons, against a measured 1.2 and 2.8 (Supardan and colleagues, 2019)."], "caution": "Some of these results are doubtful; see the notes after them.", "against_photoemission": "This very pair wasn't compared. In the check's ZrO₂ on GaN, the insulator's conduction edge over the channel's valence edge is 0.32 eV below one group's measured value, and the barrier for holes is 0.75 eV above one group's measured value. This design may miss by another amount.", "quench_ps": 14.1, "barriers_ev": {"electrons": 1.196, "holes": 1.367}, "r2scan_gap_at_one_k_point_ev": 2.339, "largest_force_left_ev_angstrom": 0.147, "structure_from_learned_potential": {"lattice_angstrom": [[9.567, 5.524, 0.0], [-9.567, 5.524, 0.0], [0.0, 0.0, 44.555]], "sites_fractional": [["Ga", 0.9954, 0.4985, 0.6302], ["Ga", 0.1605, 0.8311, 0.6304], ["Ga", 0.9941, 0.9961, 0.629], ["Ga", 0.1602, 0.3295, 0.6291], ["Ga", 0.3256, 0.6604, 0.6292], ["Ga", 0.3282, 0.1637, 0.6295], ["Ga", 0.4939, 0.4987, 0.6298], ["Ga", 0.6631, 0.8287, 0.6302], ["Ga", 0.4927, 0.993, 0.629], ["Ga", 0.6597, 0.3285, 0.6306], ["Ga", 0.831, 0.662, 0.6313], ["Ga", 0.8245, 0.163, 0.6285], ["N", 0.1624, 0.6662, 0.6153], ["N", 0.328, 0.9968, 0.6156], ["N", 0.1616, 0.1632, 0.6155], ["N", 0.3269, 0.4949, 0.6148], ["N", 0.4956, 0.8274, 0.6155], ["N", 0.4952, 0.3309, 0.6156], ["N", 0.664, 0.6624, 0.616], ["N", 0.8275, 0.9973, 0.6151], ["N", 0.6586, 0.1628, 0.6152], ["N", 0.8261, 0.4942, 0.6161], ["N", 0.995, 0.8304, 0.6153], ["N", 0.9933, 0.3304, 0.6155], ["Ga", 0.1664, 0.667, 0.5717], ["Ga", 0.3325, 0.9993, 0.5716], ["Ga", 0.1663, 0.1664, 0.5715], ["Ga", 0.3328, 0.4994, 0.5713], ["Ga", 0.4997, 0.8324, 0.5717], ["Ga", 0.4997, 0.3333, 0.5718], ["Ga", 0.6668, 0.6661, 0.572], ["Ga", 0.8324, 0.9994, 0.5714], ["Ga", 0.6657, 0.1666, 0.5714], ["Ga", 0.8323, 0.4993, 0.572], ["Ga", 0.9994, 0.8327, 0.5716], ["Ga", 0.9993, 0.3334, 0.5716], ["N", 0.0, 0.5, 0.5571], ["N", 0.1667, 0.8333, 0.5571], ["N", 0.0, 0.0, 0.5571], ["N", 0.1667, 0.3333, 0.5571], ["N", 0.3333, 0.6667, 0.5571], ["N", 0.3333, 0.1667, 0.5571], ["N", 0.5, 0.5, 0.5571], ["N", 0.6667, 0.8333, 0.5571], ["N", 0.5, 0.0, 0.5571], ["N", 0.6667, 0.3333, 0.5571], ["N", 0.8333, 0.6667, 0.5571], ["N", 0.8333, 0.1667, 0.5571], ["Ga", 0.0, 0.5, 0.5131], ["Ga", 0.1667, 0.8333, 0.5131], ["Ga", 0.0, 0.0, 0.5131], ["Ga", 0.1667, 0.3333, 0.5131], ["Ga", 0.3333, 0.6667, 0.5131], ["Ga", 0.3333, 0.1667, 0.5131], ["Ga", 0.5, 0.5, 0.5131], ["Ga", 0.6667, 0.8333, 0.5131], ["Ga", 0.5, 0.0, 0.5131], ["Ga", 0.6667, 0.3333, 0.5131], ["Ga", 0.8333, 0.6667, 0.5131], ["Ga", 0.8333, 0.1667, 0.5131], ["N", 0.1667, 0.6667, 0.4988], ["N", 0.3333, 1.0, 0.4988], ["N", 0.1667, 0.1667, 0.4988], ["N", 0.3333, 0.5, 0.4988], ["N", 0.5, 0.8333, 0.4988], ["N", 0.5, 0.3333, 0.4988], ["N", 0.6667, 0.6667, 0.4988], ["N", 0.8333, 1.0, 0.4988], ["N", 0.6667, 0.1667, 0.4988], ["N", 0.8333, 0.5, 0.4988], ["N", 0.0, 0.8333, 0.4988], ["N", 1.0, 0.3333, 0.4988], ["Ga", 0.1667, 0.6667, 0.4549], ["Ga", 0.3333, 1.0, 0.4549], ["Ga", 0.1667, 0.1667, 0.4549], ["Ga", 0.3333, 0.5, 0.4549], ["Ga", 0.5, 0.8333, 0.4549], ["Ga", 0.5, 0.3333, 0.4549], ["Ga", 0.6667, 0.6667, 0.4549], ["Ga", 0.8333, 1.0, 0.4549], ["Ga", 0.6667, 0.1667, 0.4549], ["Ga", 0.8333, 0.5, 0.4549], ["Ga", 0.0, 0.8333, 0.4549], ["Ga", 1.0, 0.3333, 0.4549], ["N", 0.0, 0.5, 0.4405], ["N", 0.1667, 0.8333, 0.4405], ["N", 0.0, 0.0, 0.4405], ["N", 0.1667, 0.3333, 0.4405], ["N", 0.3333, 0.6667, 0.4405], ["N", 0.3333, 0.1667, 0.4405], ["N", 0.5, 0.5, 0.4405], ["N", 0.6667, 0.8333, 0.4405], ["N", 0.5, 0.0, 0.4405], ["N", 0.6667, 0.3333, 0.4405], ["N", 0.8333, 0.6667, 0.4405], ["N", 0.8333, 0.1667, 0.4405], ["Ga", 0.0, 0.5, 0.3966], ["Ga", 0.1667, 0.8333, 0.3966], ["Ga", 0.0, 0.0, 0.3966], ["Ga", 0.1667, 0.3333, 0.3966], ["Ga", 0.3333, 0.6667, 0.3966], ["Ga", 0.3333, 0.1667, 0.3966], ["Ga", 0.5, 0.5, 0.3966], ["Ga", 0.6667, 0.8333, 0.3966], ["Ga", 0.5, 0.0, 0.3966], ["Ga", 0.6667, 0.3333, 0.3966], ["Ga", 0.8333, 0.6667, 0.3966], ["Ga", 0.8333, 0.1667, 0.3966], ["N", 0.1667, 0.6667, 0.3822], ["N", 0.3333, 1.0, 0.3822], ["N", 0.1667, 0.1667, 0.3822], ["N", 0.3333, 0.5, 0.3822], ["N", 0.5, 0.8333, 0.3822], ["N", 0.5, 0.3333, 0.3822], ["N", 0.6667, 0.6667, 0.3822], ["N", 0.8333, 1.0, 0.3822], ["N", 0.6667, 0.1667, 0.3822], ["N", 0.8333, 0.5, 0.3822], ["N", 0.0, 0.8333, 0.3822], ["N", 1.0, 0.3333, 0.3822], ["H", 0.3333, 1.0, 0.3593], ["H", 0.1667, 0.1667, 0.3593], ["H", 0.3333, 0.5, 0.3593], ["H", 0.5, 0.8333, 0.3593], ["H", 0.6667, 0.6667, 0.3593], ["H", 0.6667, 0.1667, 0.3593], ["H", 0.8333, 0.5, 0.3593], ["H", 0.0, 0.8333, 0.3593], ["H", 1.0, 0.3333, 0.3593], ["Ga", 0.0074, 0.5026, 0.9984], ["Ga", 0.1715, 0.8319, 0.0002], ["Ga", 0.0083, 0.0031, 0.0001], ["Ga", 0.1686, 0.3322, 0.9998], ["Ga", 0.3377, 0.6652, 0.001], ["Ga", 0.3397, 0.1674, 0.0012], ["Ga", 0.5031, 0.4966, 0.998], ["Ga", 0.6703, 0.8329, 0.0006], ["Ga", 0.5058, 0.9997, 0.9995], ["Ga", 0.6732, 0.33, 0.0012], ["Ga", 0.8359, 0.6684, 0.0011], ["Ga", 0.8383, 0.1651, 0.0008], ["N", 0.1714, 0.6671, 0.0147], ["N", 0.3386, 0.9989, 0.0141], ["N", 0.1713, 0.168, 0.0148], ["N", 0.3369, 0.497, 0.0139], ["N", 0.5043, 0.8332, 0.0146], ["N", 0.5067, 0.3328, 0.0147], ["N", 0.667, 0.6643, 0.0143], ["N", 0.8394, 0.999, 0.0144], ["N", 0.6717, 0.1636, 0.0151], ["N", 0.8396, 0.5019, 0.0137], ["N", 0.0045, 0.8346, 0.0144], ["N", 0.0032, 0.3349, 0.0139], ["Ga", 0.167, 0.6665, 0.0582], ["Ga", 0.3342, 0.9997, 0.0581], ["Ga", 0.1672, 0.1671, 0.0584], ["Ga", 0.3341, 0.4994, 0.0578], ["Ga", 0.5006, 0.8336, 0.0582], ["Ga", 0.501, 0.3338, 0.0582], ["Ga", 0.6661, 0.6657, 0.0581], ["Ga", 0.8341, 0.9997, 0.0583], ["Ga", 0.6671, 0.166, 0.0585], ["Ga", 0.8347, 0.5003, 0.0579], ["Ga", 0.0008, 0.8338, 0.0582], ["Ga", 0.0007, 0.3341, 0.0579], ["N", 0.0, 0.5, 0.0727], ["N", 0.1667, 0.8333, 0.0727], ["N", 0.0, 0.0, 0.0727], ["N", 0.1667, 0.3333, 0.0727], ["N", 0.3333, 0.6667, 0.0727], ["N", 0.3333, 0.1667, 0.0727], ["N", 0.5, 0.5, 0.0727], ["N", 0.6667, 0.8333, 0.0727], ["N", 0.5, 0.0, 0.0727], ["N", 0.6667, 0.3333, 0.0727], ["N", 0.8333, 0.6667, 0.0727], ["N", 0.8333, 0.1667, 0.0727], ["Ga", 0.0, 0.5, 0.1166], ["Ga", 0.1667, 0.8333, 0.1166], ["Ga", 0.0, 0.0, 0.1166], ["Ga", 0.1667, 0.3333, 0.1166], ["Ga", 0.3333, 0.6667, 0.1166], ["Ga", 0.3333, 0.1667, 0.1166], ["Ga", 0.5, 0.5, 0.1166], ["Ga", 0.6667, 0.8333, 0.1166], ["Ga", 0.5, 0.0, 0.1166], ["Ga", 0.6667, 0.3333, 0.1166], ["Ga", 0.8333, 0.6667, 0.1166], ["Ga", 0.8333, 0.1667, 0.1166], ["N", 0.1667, 0.6667, 0.131], ["N", 0.3333, 1.0, 0.131], ["N", 0.1667, 0.1667, 0.131], ["N", 0.3333, 0.5, 0.131], ["N", 0.5, 0.8333, 0.131], ["N", 0.5, 0.3333, 0.131], ["N", 0.6667, 0.6667, 0.131], ["N", 0.8333, 1.0, 0.131], ["N", 0.6667, 0.1667, 0.131], ["N", 0.8333, 0.5, 0.131], ["N", 0.0, 0.8333, 0.131], ["N", 1.0, 0.3333, 0.131], ["Ga", 0.1667, 0.6667, 0.1749], ["Ga", 0.3333, 1.0, 0.1749], ["Ga", 0.1667, 0.1667, 0.1749], ["Ga", 0.3333, 0.5, 0.1749], ["Ga", 0.5, 0.8333, 0.1749], ["Ga", 0.5, 0.3333, 0.1749], ["Ga", 0.6667, 0.6667, 0.1749], ["Ga", 0.8333, 1.0, 0.1749], ["Ga", 0.6667, 0.1667, 0.1749], ["Ga", 0.8333, 0.5, 0.1749], ["Ga", 0.0, 0.8333, 0.1749], ["Ga", 1.0, 0.3333, 0.1749], ["N", 0.0, 0.5, 0.1892], ["N", 0.1667, 0.8333, 0.1892], ["N", 0.0, 0.0, 0.1892], ["N", 0.1667, 0.3333, 0.1892], ["N", 0.3333, 0.6667, 0.1892], ["N", 0.3333, 0.1667, 0.1892], ["N", 0.5, 0.5, 0.1892], ["N", 0.6667, 0.8333, 0.1892], ["N", 0.5, 0.0, 0.1892], ["N", 0.6667, 0.3333, 0.1892], ["N", 0.8333, 0.6667, 0.1892], ["N", 0.8333, 0.1667, 0.1892], ["Ga", 0.0, 0.5, 0.2332], ["Ga", 0.1667, 0.8333, 0.2332], ["Ga", 0.0, 0.0, 0.2332], ["Ga", 0.1667, 0.3333, 0.2332], ["Ga", 0.3333, 0.6667, 0.2332], ["Ga", 0.3333, 0.1667, 0.2332], ["Ga", 0.5, 0.5, 0.2332], ["Ga", 0.6667, 0.8333, 0.2332], ["Ga", 0.5, 0.0, 0.2332], ["Ga", 0.6667, 0.3333, 0.2332], ["Ga", 0.8333, 0.6667, 0.2332], ["Ga", 0.8333, 0.1667, 0.2332], ["N", 0.1667, 0.6667, 0.2475], ["N", 0.3333, 1.0, 0.2475], ["N", 0.1667, 0.1667, 0.2475], ["N", 0.3333, 0.5, 0.2475], ["N", 0.5, 0.8333, 0.2475], ["N", 0.5, 0.3333, 0.2475], ["N", 0.6667, 0.6667, 0.2475], ["N", 0.8333, 1.0, 0.2475], ["N", 0.6667, 0.1667, 0.2475], ["N", 0.8333, 0.5, 0.2475], ["N", 0.0, 0.8333, 0.2475], ["N", 1.0, 0.3333, 0.2475], ["H", 0.3333, 1.0, 0.2704], ["H", 0.1667, 0.1667, 0.2704], ["H", 0.3333, 0.5, 0.2704], ["H", 0.5, 0.8333, 0.2704], ["H", 0.6667, 0.6667, 0.2704], ["H", 0.6667, 0.1667, 0.2704], ["H", 0.8333, 0.5, 0.2704], ["H", 0.0, 0.8333, 0.2704], ["H", 1.0, 0.3333, 0.2704], ["O", 0.3253, 0.6443, 0.6704], ["O", 0.883, 0.5114, 0.7323], ["O", 0.2998, 0.9652, 0.8964], ["Zr", 0.3371, 0.0828, 0.807], ["O", 0.108, 0.0443, 0.7931], ["Zr", 0.6864, 0.5726, 0.8736], ["O", 0.9152, 0.9647, 0.8427], ["O", 0.6123, 0.9756, 0.9008], ["Mg", 0.6691, 0.4714, 0.9418], ["O", 0.9932, 0.6982, 0.795], ["O", 0.3225, 0.1606, 0.9601], ["O", 0.073, 0.6233, 0.9009], ["Mg", 0.8831, 0.4404, 0.886], ["O", 0.1605, 0.8338, 0.9586], ["Mg", 0.7301, 0.0167, 0.7511], ["O", 0.4758, 0.5589, 0.7822], ["Mg", 0.5133, 0.83, 0.938], ["O", 0.5325, 0.0047, 0.9582], ["Zr", 0.9564, 0.854, 0.8107], ["O", 0.6796, 0.7177, 0.845], ["Zr", 0.1866, 0.2116, 0.7575], ["O", 0.6975, 0.4287, 0.8493], ["O", 0.8773, 0.2868, 0.9093], ["O", 0.4749, 0.4803, 0.6711], ["O", 0.0057, 0.5242, 0.6704], ["O", 0.3675, 0.7318, 0.9048], ["O", 0.9131, 0.6886, 0.8496], ["Zr", 0.3777, 0.8045, 0.7526], ["O", 0.3329, 0.379, 0.7251], ["O", 0.8457, 0.1602, 0.9589], ["O", 0.7747, 0.7616, 0.7878], ["O", 0.8543, 0.678, 0.6724], ["O", 0.1534, 0.8444, 0.6723], ["Zr", 0.5783, 0.7186, 0.808], ["Mg", 0.4938, 0.8048, 0.6902], ["Zr", 0.7498, 0.9285, 0.8695], ["O", 0.1223, 0.5423, 0.7237], ["O", 0.2427, 0.8262, 0.7251], ["O", 0.2017, 0.4141, 0.9047], ["Mg", 0.9811, 0.6606, 0.9365], ["O", 0.0666, 0.2862, 0.7289], ["Zr", 0.2447, 0.4847, 0.701], ["O", 0.0143, 0.8422, 0.9104], ["O", 0.3159, 0.9153, 0.7866], ["O", 0.6305, 0.302, 0.673], ["Zr", 0.0366, 0.6616, 0.7015], ["Zr", 0.7898, 0.6181, 0.7516], ["O", 0.349, 0.6689, 0.9599], ["Mg", 0.4975, 0.5585, 0.7393], ["Zr", 0.2021, 0.5753, 0.9276], ["Zr", 0.9595, 0.1505, 0.6942], ["O", 0.712, 0.7593, 0.8994], ["O", 0.1533, 0.9437, 0.8397], ["Mg", 0.2858, 0.4967, 0.7969], ["Mg", 0.1888, 0.7397, 0.8066], ["O", 0.974, 0.9995, 0.6707], ["O", 0.0376, 0.5302, 0.9573], ["Zr", 0.3, 0.3968, 0.8655], ["Zr", 0.8372, 0.846, 0.9344], ["O", 0.1568, 0.0726, 0.7257], ["Zr", 0.626, 0.1331, 0.6983], ["Zr", 0.956, 0.2718, 0.8208], ["O", 0.0186, 0.0075, 0.957], ["Zr", 0.419, 0.1853, 0.879], ["Zr", 0.8221, 0.8177, 0.6973], ["Zr", 0.2621, 0.0026, 0.7035], ["O", 0.1602, 0.3243, 0.9579], ["O", 0.6866, 0.7005, 0.7293], ["O", 0.7801, 0.1193, 0.846], ["O", 0.1371, 0.3202, 0.6709], ["O", 0.4656, 0.1514, 0.7201], ["O", 0.327, 0.2314, 0.8428], ["O", 0.4914, 0.9771, 0.6706], ["O", 0.3284, 0.1616, 0.6715], ["O", 0.9438, 0.4214, 0.8456], ["Mg", 0.1171, 0.107, 0.8412], ["O", 0.6901, 0.3204, 0.96], ["O", 0.5514, 0.1642, 0.794], ["O", 0.9426, 0.4163, 0.7903], ["O", 0.8078, 0.1338, 0.7889], ["O", 0.557, 0.951, 0.7256], ["O", 0.5044, 0.4708, 0.9573], ["O", 0.8552, 0.9944, 0.7232], ["O", 0.3623, 0.2327, 0.7761], ["O", 0.2545, 0.1813, 0.9041], ["O", 0.4834, 0.4244, 0.8865], ["O", 0.1013, 0.2695, 0.8498], ["Zr", 0.4852, 0.3394, 0.6957], ["O", 0.3761, 0.5491, 0.8372], ["Zr", 0.9945, 0.2162, 0.9272], ["Zr", 0.4221, 0.8798, 0.8735], ["O", 0.7937, 0.5405, 0.9069], ["O", 0.7875, 0.2123, 0.7294], ["O", 0.4056, 0.6643, 0.7259], ["O", 0.24, 0.7605, 0.8502], ["O", 0.6006, 0.4413, 0.7328], ["Zr", 0.9548, 0.3843, 0.7466], ["Mg", 0.5602, 0.3029, 0.7651], ["Mg", 0.3314, 0.3308, 0.9382], ["O", 0.4588, 0.0633, 0.847], ["O", 0.5578, 0.8677, 0.8424], ["O", 0.9506, 0.7696, 0.7259], ["O", 0.2745, 0.6555, 0.7837], ["O", 0.7177, 0.4685, 0.7854], ["O", 0.8058, 0.1586, 0.6708], ["Zr", 0.6772, 0.1648, 0.9319], ["O", 0.6638, 0.818, 0.6717], ["O", 0.8948, 0.0289, 0.9058], ["Zr", 0.0959, 0.7912, 0.873], ["O", 0.5799, 0.2339, 0.9048], ["Zr", 0.8545, 0.5094, 0.818], ["Zr", 0.6263, 0.0514, 0.8134], ["Zr", 0.1934, 0.0004, 0.9339], ["O", 0.6803, 0.8375, 0.9589], ["O", 0.5749, 0.8819, 0.7833], ["O", 0.1239, 0.3147, 0.7886], ["O", 0.8303, 0.6743, 0.9589]]}, "structure_after_r2scan": {"lattice_angstrom": [[9.567, 5.524, 0.0], [-9.567, 5.524, 0.0], [0.0, 0.0, 44.555]], "sites_fractional": [["Ga", 0.9974, 0.5028, 0.6304], ["Ga", 0.1623, 0.8344, 0.6306], ["Ga", 0.9961, 0.0008, 0.6292], ["Ga", 0.1617, 0.3332, 0.6292], ["Ga", 0.3278, 0.6639, 0.6294], ["Ga", 0.3309, 0.1677, 0.6294], ["Ga", 0.4958, 0.5015, 0.6295], ["Ga", 0.6654, 0.8324, 0.6303], ["Ga", 0.4947, 0.9972, 0.6293], ["Ga", 0.6624, 0.3327, 0.6304], ["Ga", 0.8321, 0.6666, 0.6309], ["Ga", 0.8261, 0.1658, 0.6279], ["N", 0.1645, 0.6696, 0.6154], ["N", 0.3296, 0.9999, 0.6156], ["N", 0.1639, 0.1672, 0.6156], ["N", 0.3283, 0.498, 0.6149], ["N", 0.4976, 0.8314, 0.6157], ["N", 0.4975, 0.3343, 0.6154], ["N", 0.6649, 0.666, 0.6157], ["N", 0.8293, 0.0002, 0.6148], ["N", 0.66, 0.1661, 0.6151], ["N", 0.8286, 0.4986, 0.6161], ["N", 0.9974, 0.8349, 0.6154], ["N", 0.9949, 0.3343, 0.6154], ["Ga", 0.1665, 0.6674, 0.5718], ["Ga", 0.3326, 0.9996, 0.5717], ["Ga", 0.1664, 0.1668, 0.5716], ["Ga", 0.3329, 0.4998, 0.5714], ["Ga", 0.5, 0.833, 0.5718], ["Ga", 0.5001, 0.3337, 0.5717], ["Ga", 0.6669, 0.6666, 0.5719], ["Ga", 0.8326, 0.9996, 0.5713], ["Ga", 0.6655, 0.1669, 0.5714], ["Ga", 0.8326, 0.4999, 0.5721], ["Ga", 0.9997, 0.8333, 0.5718], ["Ga", 0.9996, 0.3341, 0.5716], ["N", 0.0, 0.5, 0.5571], ["N", 0.1667, 0.8333, 0.5571], ["N", 0.0, 0.0, 0.5571], ["N", 0.1667, 0.3333, 0.5571], ["N", 0.3333, 0.6667, 0.5571], ["N", 0.3333, 0.1667, 0.5571], ["N", 0.5, 0.5, 0.5571], ["N", 0.6667, 0.8333, 0.5571], ["N", 0.5, 0.0, 0.5571], ["N", 0.6667, 0.3333, 0.5571], ["N", 0.8333, 0.6667, 0.5571], ["N", 0.8333, 0.1667, 0.5571], ["Ga", 0.0, 0.5, 0.5131], ["Ga", 0.1667, 0.8333, 0.5131], ["Ga", 0.0, 0.0, 0.5131], ["Ga", 0.1667, 0.3333, 0.5131], ["Ga", 0.3333, 0.6667, 0.5131], ["Ga", 0.3333, 0.1667, 0.5131], ["Ga", 0.5, 0.5, 0.5131], ["Ga", 0.6667, 0.8333, 0.5131], ["Ga", 0.5, 0.0, 0.5131], ["Ga", 0.6667, 0.3333, 0.5131], ["Ga", 0.8333, 0.6667, 0.5131], ["Ga", 0.8333, 0.1667, 0.5131], ["N", 0.1667, 0.6667, 0.4988], ["N", 0.3333, 1.0, 0.4988], ["N", 0.1667, 0.1667, 0.4988], ["N", 0.3333, 0.5, 0.4988], ["N", 0.5, 0.8333, 0.4988], ["N", 0.5, 0.3333, 0.4988], ["N", 0.6667, 0.6667, 0.4988], ["N", 0.8333, 1.0, 0.4988], ["N", 0.6667, 0.1667, 0.4988], ["N", 0.8333, 0.5, 0.4988], ["N", 0.0, 0.8333, 0.4988], ["N", 1.0, 0.3333, 0.4988], ["Ga", 0.1667, 0.6667, 0.4549], ["Ga", 0.3333, 1.0, 0.4549], ["Ga", 0.1667, 0.1667, 0.4549], ["Ga", 0.3333, 0.5, 0.4549], ["Ga", 0.5, 0.8333, 0.4549], ["Ga", 0.5, 0.3333, 0.4549], ["Ga", 0.6667, 0.6667, 0.4549], ["Ga", 0.8333, 1.0, 0.4549], ["Ga", 0.6667, 0.1667, 0.4549], ["Ga", 0.8333, 0.5, 0.4549], ["Ga", 0.0, 0.8333, 0.4549], ["Ga", 1.0, 0.3333, 0.4549], ["N", 0.0, 0.5, 0.4405], ["N", 0.1667, 0.8333, 0.4405], ["N", 0.0, 0.0, 0.4405], ["N", 0.1667, 0.3333, 0.4405], ["N", 0.3333, 0.6667, 0.4405], ["N", 0.3333, 0.1667, 0.4405], ["N", 0.5, 0.5, 0.4405], ["N", 0.6667, 0.8333, 0.4405], ["N", 0.5, 0.0, 0.4405], ["N", 0.6667, 0.3333, 0.4405], ["N", 0.8333, 0.6667, 0.4405], ["N", 0.8333, 0.1667, 0.4405], ["Ga", 0.0, 0.5, 0.3966], ["Ga", 0.1667, 0.8333, 0.3966], ["Ga", 0.0, 0.0, 0.3966], ["Ga", 0.1667, 0.3333, 0.3966], ["Ga", 0.3333, 0.6667, 0.3966], ["Ga", 0.3333, 0.1667, 0.3966], ["Ga", 0.5, 0.5, 0.3966], ["Ga", 0.6667, 0.8333, 0.3966], ["Ga", 0.5, 0.0, 0.3966], ["Ga", 0.6667, 0.3333, 0.3966], ["Ga", 0.8333, 0.6667, 0.3966], ["Ga", 0.8333, 0.1667, 0.3966], ["N", 0.1667, 0.6667, 0.3822], ["N", 0.3333, 1.0, 0.3822], ["N", 0.1667, 0.1667, 0.3822], ["N", 0.3333, 0.5, 0.3822], ["N", 0.5, 0.8333, 0.3822], ["N", 0.5, 0.3333, 0.3822], ["N", 0.6667, 0.6667, 0.3822], ["N", 0.8333, 1.0, 0.3822], ["N", 0.6667, 0.1667, 0.3822], ["N", 0.8333, 0.5, 0.3822], ["N", 0.0, 0.8333, 0.3822], ["N", 1.0, 0.3333, 0.3822], ["H", 0.3333, 1.0, 0.3593], ["H", 0.1667, 0.1667, 0.3593], ["H", 0.3333, 0.5, 0.3593], ["H", 0.5, 0.8333, 0.3593], ["H", 0.6667, 0.6667, 0.3593], ["H", 0.6667, 0.1667, 0.3593], ["H", 0.8333, 0.5, 0.3593], ["H", 0.0, 0.8333, 0.3593], ["H", 1.0, 0.3333, 0.3593], ["Ga", 0.0071, 0.5036, 0.9984], ["Ga", 0.1706, 0.833, 0.0001], ["Ga", 0.0072, 0.0039, 0.9999], ["Ga", 0.1682, 0.3332, 0.9998], ["Ga", 0.3373, 0.6665, 0.001], ["Ga", 0.3391, 0.1697, 0.9999], ["Ga", 0.5019, 0.4977, 0.998], ["Ga", 0.6698, 0.8337, 0.0006], ["Ga", 0.5054, 0.0007, 0.9993], ["Ga", 0.6727, 0.3307, 0.0009], ["Ga", 0.8351, 0.6692, 0.001], ["Ga", 0.8374, 0.1654, 0.0009], ["N", 0.1712, 0.6683, 0.0147], ["N", 0.3383, 0.0012, 0.0135], ["N", 0.1713, 0.1687, 0.0145], ["N", 0.3362, 0.4981, 0.0139], ["N", 0.5041, 0.8345, 0.0145], ["N", 0.5059, 0.3334, 0.0143], ["N", 0.6663, 0.665, 0.0142], ["N", 0.8389, 0.9996, 0.0145], ["N", 0.6712, 0.1646, 0.015], ["N", 0.8393, 0.5027, 0.0136], ["N", 0.0038, 0.8356, 0.0143], ["N", 0.0026, 0.3354, 0.0139], ["Ga", 0.167, 0.6668, 0.0582], ["Ga", 0.3343, 0.0003, 0.0578], ["Ga", 0.1672, 0.167, 0.0582], ["Ga", 0.334, 0.4995, 0.0579], ["Ga", 0.5005, 0.8338, 0.0582], ["Ga", 0.5006, 0.3336, 0.058], ["Ga", 0.6659, 0.6659, 0.058], ["Ga", 0.8342, 0.9999, 0.0583], ["Ga", 0.6669, 0.1661, 0.0585], ["Ga", 0.8346, 0.5004, 0.0579], ["Ga", 0.0006, 0.8339, 0.0582], ["Ga", 0.0006, 0.3342, 0.0579], ["N", 0.0, 0.5, 0.0727], ["N", 0.1667, 0.8333, 0.0727], ["N", 0.0, 0.0, 0.0727], ["N", 0.1667, 0.3333, 0.0727], ["N", 0.3333, 0.6667, 0.0727], ["N", 0.3333, 0.1667, 0.0727], ["N", 0.5, 0.5, 0.0727], ["N", 0.6667, 0.8333, 0.0727], ["N", 0.5, 0.0, 0.0727], ["N", 0.6667, 0.3333, 0.0727], ["N", 0.8333, 0.6667, 0.0727], ["N", 0.8333, 0.1667, 0.0727], ["Ga", 0.0, 0.5, 0.1166], ["Ga", 0.1667, 0.8333, 0.1166], ["Ga", 0.0, 0.0, 0.1166], ["Ga", 0.1667, 0.3333, 0.1166], ["Ga", 0.3333, 0.6667, 0.1166], ["Ga", 0.3333, 0.1667, 0.1166], ["Ga", 0.5, 0.5, 0.1166], ["Ga", 0.6667, 0.8333, 0.1166], ["Ga", 0.5, 0.0, 0.1166], ["Ga", 0.6667, 0.3333, 0.1166], ["Ga", 0.8333, 0.6667, 0.1166], ["Ga", 0.8333, 0.1667, 0.1166], ["N", 0.1667, 0.6667, 0.131], ["N", 0.3333, 1.0, 0.131], ["N", 0.1667, 0.1667, 0.131], ["N", 0.3333, 0.5, 0.131], ["N", 0.5, 0.8333, 0.131], ["N", 0.5, 0.3333, 0.131], ["N", 0.6667, 0.6667, 0.131], ["N", 0.8333, 1.0, 0.131], ["N", 0.6667, 0.1667, 0.131], ["N", 0.8333, 0.5, 0.131], ["N", 0.0, 0.8333, 0.131], ["N", 1.0, 0.3333, 0.131], ["Ga", 0.1667, 0.6667, 0.1749], ["Ga", 0.3333, 1.0, 0.1749], ["Ga", 0.1667, 0.1667, 0.1749], ["Ga", 0.3333, 0.5, 0.1749], ["Ga", 0.5, 0.8333, 0.1749], ["Ga", 0.5, 0.3333, 0.1749], ["Ga", 0.6667, 0.6667, 0.1749], ["Ga", 0.8333, 1.0, 0.1749], ["Ga", 0.6667, 0.1667, 0.1749], ["Ga", 0.8333, 0.5, 0.1749], ["Ga", 0.0, 0.8333, 0.1749], ["Ga", 1.0, 0.3333, 0.1749], ["N", 0.0, 0.5, 0.1892], ["N", 0.1667, 0.8333, 0.1892], ["N", 0.0, 0.0, 0.1892], ["N", 0.1667, 0.3333, 0.1892], ["N", 0.3333, 0.6667, 0.1892], ["N", 0.3333, 0.1667, 0.1892], ["N", 0.5, 0.5, 0.1892], ["N", 0.6667, 0.8333, 0.1892], ["N", 0.5, 0.0, 0.1892], ["N", 0.6667, 0.3333, 0.1892], ["N", 0.8333, 0.6667, 0.1892], ["N", 0.8333, 0.1667, 0.1892], ["Ga", 0.0, 0.5, 0.2332], ["Ga", 0.1667, 0.8333, 0.2332], ["Ga", 0.0, 0.0, 0.2332], ["Ga", 0.1667, 0.3333, 0.2332], ["Ga", 0.3333, 0.6667, 0.2332], ["Ga", 0.3333, 0.1667, 0.2332], ["Ga", 0.5, 0.5, 0.2332], ["Ga", 0.6667, 0.8333, 0.2332], ["Ga", 0.5, 0.0, 0.2332], ["Ga", 0.6667, 0.3333, 0.2332], ["Ga", 0.8333, 0.6667, 0.2332], ["Ga", 0.8333, 0.1667, 0.2332], ["N", 0.1667, 0.6667, 0.2475], ["N", 0.3333, 1.0, 0.2475], ["N", 0.1667, 0.1667, 0.2475], ["N", 0.3333, 0.5, 0.2475], ["N", 0.5, 0.8333, 0.2475], ["N", 0.5, 0.3333, 0.2475], ["N", 0.6667, 0.6667, 0.2475], ["N", 0.8333, 1.0, 0.2475], ["N", 0.6667, 0.1667, 0.2475], ["N", 0.8333, 0.5, 0.2475], ["N", 0.0, 0.8333, 0.2475], ["N", 1.0, 0.3333, 0.2475], ["H", 0.3333, 1.0, 0.2704], ["H", 0.1667, 0.1667, 0.2704], ["H", 0.3333, 0.5, 0.2704], ["H", 0.5, 0.8333, 0.2704], ["H", 0.6667, 0.6667, 0.2704], ["H", 0.6667, 0.1667, 0.2704], ["H", 0.8333, 0.5, 0.2704], ["H", 0.0, 0.8333, 0.2704], ["H", 1.0, 0.3333, 0.2704], ["O", 0.3315, 0.6516, 0.6705], ["O", 0.8965, 0.5215, 0.7342], ["O", 0.3025, 0.9709, 0.8972], ["Zr", 0.3351, 0.0972, 0.8074], ["O", 0.1205, 0.0444, 0.789], ["Zr", 0.6849, 0.5757, 0.8736], ["O", 0.9135, 0.972, 0.8429], ["O", 0.6136, 0.9784, 0.9007], ["Mg", 0.6646, 0.4708, 0.9415], ["O", 0.0033, 0.7128, 0.7978], ["O", 0.3224, 0.1672, 0.9584], ["O", 0.0718, 0.6241, 0.9012], ["Mg", 0.8848, 0.4418, 0.8878], ["O", 0.1585, 0.836, 0.9586], ["Mg", 0.7393, 0.0261, 0.7512], ["O", 0.4833, 0.569, 0.7819], ["Mg", 0.5137, 0.8321, 0.9377], ["O", 0.5317, 0.0058, 0.958], ["Zr", 0.9713, 0.8762, 0.8106], ["O", 0.675, 0.723, 0.846], ["Zr", 0.1914, 0.2166, 0.7568], ["O", 0.6852, 0.4359, 0.8471], ["O", 0.8788, 0.2872, 0.9101], ["O", 0.4788, 0.485, 0.6708], ["O", 0.0104, 0.5346, 0.6705], ["O", 0.3656, 0.7372, 0.9047], ["O", 0.9074, 0.6869, 0.8521], ["Zr", 0.3886, 0.8148, 0.753], ["O", 0.3449, 0.3901, 0.7247], ["O", 0.8428, 0.1571, 0.959], ["O", 0.7843, 0.7761, 0.7888], ["O", 0.8517, 0.6874, 0.6716], ["O", 0.1592, 0.8504, 0.6724], ["Zr", 0.5868, 0.729, 0.8073], ["Mg", 0.4992, 0.8145, 0.6903], ["Zr", 0.7446, 0.9298, 0.8691], ["O", 0.1317, 0.5484, 0.724], ["O", 0.2541, 0.8348, 0.7252], ["O", 0.2095, 0.4199, 0.9053], ["Mg", 0.9802, 0.6619, 0.9368], ["O", 0.081, 0.2978, 0.7287], ["Zr", 0.2542, 0.491, 0.7011], ["O", 0.0142, 0.8451, 0.9102], ["O", 0.3313, 0.9298, 0.7889], ["O", 0.6382, 0.3114, 0.6727], ["Zr", 0.0481, 0.6678, 0.7027], ["Zr", 0.8015, 0.6321, 0.7516], ["O", 0.3499, 0.6721, 0.9599], ["Mg", 0.509, 0.5715, 0.7391], ["Zr", 0.2037, 0.5785, 0.9277], ["Zr", 0.9615, 0.1632, 0.6949], ["O", 0.7099, 0.7638, 0.8999], ["O", 0.1478, 0.9536, 0.8426], ["Mg", 0.2901, 0.5021, 0.796], ["Mg", 0.1974, 0.749, 0.8065], ["O", 0.9766, 0.0124, 0.6706], ["O", 0.0375, 0.5323, 0.9574], ["Zr", 0.301, 0.4005, 0.8647], ["Zr", 0.8367, 0.8473, 0.9343], ["O", 0.1721, 0.0839, 0.7246], ["Zr", 0.636, 0.1439, 0.6981], ["Zr", 0.9557, 0.2758, 0.8215], ["O", 0.0167, 0.0109, 0.9569], ["Zr", 0.4202, 0.1887, 0.879], ["Zr", 0.8311, 0.8292, 0.6968], ["Zr", 0.2746, 0.0106, 0.7026], ["O", 0.1593, 0.3265, 0.958], ["O", 0.6984, 0.7156, 0.7299], ["O", 0.7758, 0.1207, 0.8452], ["O", 0.1396, 0.3293, 0.6708], ["O", 0.4759, 0.1631, 0.7196], ["O", 0.3289, 0.236, 0.8436], ["O", 0.4939, 0.987, 0.671], ["O", 0.3371, 0.1701, 0.6711], ["O", 0.9322, 0.4181, 0.847], ["Mg", 0.1017, 0.0962, 0.8609], ["O", 0.6883, 0.3218, 0.9598], ["O", 0.5543, 0.182, 0.7954], ["O", 0.9531, 0.4306, 0.792], ["O", 0.8066, 0.1494, 0.7884], ["O", 0.5677, 0.9642, 0.7256], ["O", 0.502, 0.4731, 0.9572], ["O", 0.8693, 0.0065, 0.7241], ["O", 0.3686, 0.2501, 0.7768], ["O", 0.2307, 0.1704, 0.9011], ["O", 0.4774, 0.4205, 0.8886], ["O", 0.1001, 0.2706, 0.8511], ["Zr", 0.4934, 0.3482, 0.6961], ["O", 0.374, 0.551, 0.8366], ["Zr", 0.9946, 0.2152, 0.928], ["Zr", 0.4221, 0.8858, 0.8735], ["O", 0.791, 0.5409, 0.907], ["O", 0.8099, 0.2236, 0.7269], ["O", 0.4153, 0.6761, 0.726], ["O", 0.2396, 0.7662, 0.8503], ["O", 0.6125, 0.455, 0.7327], ["Zr", 0.9685, 0.3927, 0.7484], ["Mg", 0.5669, 0.3235, 0.7671], ["Mg", 0.3309, 0.3416, 0.9358], ["O", 0.4594, 0.0705, 0.8478], ["O", 0.5548, 0.8729, 0.8421], ["O", 0.9605, 0.7779, 0.7249], ["O", 0.2822, 0.6645, 0.7833], ["O", 0.728, 0.4862, 0.7856], ["O", 0.8068, 0.1623, 0.6698], ["Zr", 0.6772, 0.1663, 0.9319], ["O", 0.6692, 0.8278, 0.6719], ["O", 0.9024, 0.0329, 0.9042], ["Zr", 0.0924, 0.7892, 0.8732], ["O", 0.584, 0.237, 0.904], ["Zr", 0.8577, 0.5188, 0.819], ["Zr", 0.6215, 0.06, 0.813], ["Zr", 0.1927, 0.0015, 0.9337], ["O", 0.6806, 0.8395, 0.9588], ["O", 0.5824, 0.8924, 0.7829], ["O", 0.1218, 0.3211, 0.7875], ["O", 0.8295, 0.6766, 0.9588]]}, "definitions": "The barrier for holes is the channel's valence edge less the insulator's, and that for electrons is the insulator's conduction edge less the channel's. By our own rule, the glass's valence edge passes over one filled level for every 20 anions, which in oxides usually puts it 0.2 to 0.7 eV under the highest, and with nitrogen can put it further. Its conduction edge passes over up to as many empty levels that are spread over fewer than ten atoms.", "notes_on_the_results": {"known_limit": "Against 12 measured cases on GaN and SiC, ten of this method's conduction edges were within about 0.8 eV, as often high as low. MgO's was about 3 eV too low, and that of an oxide of Al and Ti 1.5 eV too high. So a change in the barrier for electrons between insulators was no better than predicting none. "}, "run_times": ["r²SCAN and HSE06 on the channel's crystal (4 atoms): 11 s on 16 vCPUs (Intel Xeon).", "melt, quench and vibrations of the glass with PET-MAD, 6 runs (108 atoms): 1,157 to 1,258 s each on 4 vCPUs (Intel Xeon).", "r²SCAN relaxation of the glass in the DFT code, 6 runs (108 atoms): 94 to 515 s each on 16 vCPUs (AMD EPYC, Intel Xeon).", "levels of the glass in the DFT code, once with HSE06 and twice with dielectric-dependent PBE0, 6 runs (108 atoms): 250 to 481 s each on 16 vCPUs (AMD EPYC).", "melt and quench of the insulator on the channel with PET-MAD, 10 runs (285 atoms): 736 to 1,942 s each on 16 vCPUs (AMD EPYC, Intel Xeon).", "r²SCAN relaxation of the stack in the DFT code, 10 runs (375 atoms): 275 to 1,106 s each on 16 vCPUs (AMD EPYC, Intel Xeon)."]}